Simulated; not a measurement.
{"formula": "TlNpGeSe3", "space_group": "P2_1/m", "property": "orbital make-up of the electronic states", "method": {"name": "r²SCAN+rVV10, with Löwdin's projections of the states", "program": "our DFT code", "known_error": "In our tests on 61 crystals, our DFT code and VASP agreed within 0.05 eV on a centre and 1 point on a share nine times in ten, but another choice of orbitals often changes a share by 10 to 60% of itself, and typically moves a centre by 0.1 eV, or by 0.3 for an early metal's d and 0.7 for a metal's p."}, "notes": ["Our DFT code projects the states on free atoms' orbitals, made orthogonal by Löwdin's method, and our own script averages over energy, so counts and shares are approximate.", "A shell's centre is the mean energy of the middle 80% of its filled states, over all its element's atoms, and its marks are the means around their 10% and 90% points. Its count includes its share of the bonds, so a formally empty shell has one too.", "Energies are from the valence-band top, and states are counted down to −12 eV, or −17 for Tl 6s, Tl 6p, Np 6d, Ge 4s, Ge 4p and Se 4p. A shell may have gaps between its marks, so its centre is a mean and needn't be a level. Weight in a distant band can pull a mark far out, and the centre too.", "In reality the 5f states of Np are much changed by spin–orbit coupling and by correlation, which are left out, so their figures are only a rough guide.", "The shares of the highest filled and the lowest empty state are means over any states that are degenerate with them. Those within 0.3 eV can differ, since a flatter band nearby can outweigh that state.", "The rest of the states lies in shells that aren't named, such as most elements' outer s, or in no orbital, as between the atoms. Most metals' empty p shells aren't projected on, so their neighbours' counts and shares take in part of that weight.", "The d shell of Np is wide enough to take in part of the neighbours' states, so its weight in the filled states can be too high.", "These states are calculated without spin–orbit coupling, which would split Se 4p and Tl 6p, and could mix or swap the make-up of the band edges.", "The remaining notes are on the crystal's structure and ground state.", "A partly filled 5f shell has several states in r²SCAN, and a calculation can end in one that is up to 0.1 eV per atom above the lowest, with another gap and another ranking of the magnetic orders.", "The ground state's moments on neptunium are the spins alone, without the orbital moments that spin–orbit coupling brings. The real moments on neptunium, and their order, may be quite different, or they may vanish.", "r²SCAN puts the filled 5f levels of neptunium too high and the empty ones too low, so the real gap may be much wider than r²SCAN's.", "With spin–orbit coupling a gap in r²SCAN+rVV10 is usually too narrow, so it needn't be nearer the real one than the gap without.", "r²SCAN+rVV10 can choose the wrong magnetic order, or give one to a crystal that really has none."], "caution": "The crystal's structure or ground state is in some doubt; see the notes after the results.", "values": {"filled_shells": {"Tl 6s": {"electrons_per_atom": 1.9, "centre_eV": -5.6, "lower_mark_eV": -6.9, "upper_mark_eV": -2.4}, "Tl 6p": {"electrons_per_atom": 0.9, "centre_eV": null, "lower_mark_eV": null, "upper_mark_eV": -2.2}, "Np 6d": {"electrons_per_atom": 2.0, "centre_eV": null, "lower_mark_eV": null, "upper_mark_eV": -1.9}, "Np 5f": {"electrons_per_atom": 4.2, "centre_eV": -0.74, "lower_mark_eV": -2.1, "upper_mark_eV": -0.3}, "Ge 4s": {"electrons_per_atom": 1.7, "centre_eV": -8.0, "lower_mark_eV": -12.3, "upper_mark_eV": -1.9}, "Ge 4p": {"electrons_per_atom": 2.1, "centre_eV": null, "lower_mark_eV": null, "upper_mark_eV": -2.1}, "Se 4p": {"electrons_per_atom": 4.4, "centre_eV": -3.17, "lower_mark_eV": -5.3, "upper_mark_eV": -1.9}}, "shares_within_0.3_eV_of_the_valence_band_top_percent": {"Np 5f": 75, "Se 4p": 18, "Np 6d": 3, "Tl 6p": 1, "Ge 4p": 1, "the rest": 1}, "shares_within_0.3_eV_of_the_conduction_band_bottom_percent": {"Ge 4p": 41, "Se 4p": 19, "Ge 4s": 10, "Tl 6p": 8, "Np 5f": 8, "Np 6d": 4, "Tl 6s": 1, "the rest": 9}, "shares_of_the_highest_filled_state_percent": {"Np 5f": 72, "Se 4p": 25, "Np 6d": 1, "the rest": 1}, "shares_of_the_lowest_empty_state_percent": {"Ge 4p": 53, "Se 4p": 18, "Ge 4s": 12, "Tl 6p": 4, "Np 5f": 2, "the rest": 11}, "other_spins_edge_below_the_valence_band_top_eV": 0.93, "other_spins_edge_above_the_conduction_band_bottom_eV": 0.05, "top_and_bottom_have_opposite_spins": true}, "structure": {"cell": {"a": 9.371, "b": 4.028, "c": 9.461, "beta": 102.03}, "sites": [["Tl", "2e", 0.1897, 0.25, 0.1738], ["Np", "2e", 0.1743, 0.25, 0.6391], ["Ge", "2e", 0.5376, 0.25, 0.118], ["Se", "2e", 0.49, 0.25, 0.7111], ["Se", "2e", 0.8067, 0.25, 0.1314], ["Se", "2e", 0.8545, 0.25, 0.585]], "relaxed_in": "r²SCAN+rVV10", "starting_structure": "a calculated one from the Alexandria database"}, "ground_state": {"method": "r²SCAN+rVV10", "program": "our DFT code", "energy_above_hull_meV_per_atom": 67, "magnetic_order": "ferromagnetic", "kind_of_order_is_decided_in_this_method": false}, "notes_on_the_results": {"notes": ["Part of Tl 6p lies far down, among the s bands, which pull its lower mark down to −13.5 eV, and can pull its centre too, which comes out at −5.17 eV, so neither is given as a value.", "Part of Np 6d lies far down, among the s bands, which pull its lower mark down to −13.4 eV, and can pull its centre too, which comes out at −4.56 eV, so neither is given as a value.", "Part of Ge 4p lies far down, among the s bands, which pull its lower mark down to −12.1 eV, and can pull its centre too, which comes out at −4.73 eV, so neither is given as a value.", "The remaining notes are on the crystal's structure and ground state.", "The magnetic order is undecided, since an order that lay near or below parallel spins in rougher runs has no final run on this structure.", "A distortion to a lower symmetry shifts atoms by up to 0.02 Å, which is averaged out in the structure that is given."]}, "run_times": {"this_property": ["Our DFT code, r²SCAN+rVV10 single point with density of states (24 atoms, 4×4×4 k-mesh, 252-point k-mesh for the density of states, spin-polarised): 29 min on 16 vCPUs (Intel Xeon)."]}}